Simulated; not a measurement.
{"formula": "Zr5Rh3", "space_group": "P6_3/mcm", "property": "orbital make-up of the electronic states", "method": {"name": "r²SCAN, with Löwdin's projections of the states", "program": "our DFT code", "known_error": "In our tests on 61 crystals, our DFT code and VASP agreed within 0.05 eV on a centre and 1 point on a share nine times in ten, but another choice of orbitals often changes a share by 10 to 60% of itself, and typically moves a centre by 0.1 eV, or by 0.3 for an early metal's d and 0.7 for a metal's p."}, "notes": ["Our DFT code projects the states on free atoms' orbitals, made orthogonal by Löwdin's method, and our own script averages over energy, so counts and shares are approximate.", "A shell's centre is the mean energy of the middle 80% of its filled states, over all its element's atoms, and its marks are the means around their 10% and 90% points. Its count includes its share of the bonds, so a formally empty shell has one too.", "Energies are from the Fermi level, and states are counted down to −12 eV, or −17 for Zr 4d. A shell may have gaps between its marks, so its centre is a mean and needn't be a level. Weight in a distant band can pull a mark far out, and the centre too.", "Densities of states are of both spins, and are converged to about 5%, except beside narrow peaks and in dips. Those at the Fermi level are averaged over about 0.1 eV, so beside a steep edge they take in its tail.", "The rest of the states lies in shells that aren't named, such as most elements' outer s, or in no orbital, as between the atoms. Most metals' empty p shells aren't projected on, so their neighbours' counts and shares take in part of that weight."], "structure": {"cell": {"a": 8.017, "c": 5.527}, "sites": [["Zr", "4d", "1/3", "2/3", 0], ["Zr", "6g", 0.2407, 0, 0.25], ["Rh", "6g", 0.604, 0, 0.25]], "relaxed_in": "r²SCAN", "starting_structure": "a calculated one, made by putting other elements into a structure from the Materials Project or the Crystallography Open Database and relaxing it with the learned potential PET-OMat"}, "values": {"filled_shells": {"Zr 4d": {"electrons_per_atom": 3.0, "centre_eV": -2.17, "lower_mark_eV": -4.2, "upper_mark_eV": -0.3}, "Rh 4d": {"electrons_per_atom": 8.3, "centre_eV": -3.16, "lower_mark_eV": -4.2, "upper_mark_eV": -1.9}}, "states_at_the_fermi_level_per_eV_per_atom": 0.84, "mean_states_per_eV_per_atom_in_ranges_from_the_fermi_level": {"−1.5 to 0 eV": 0.81, "−0.3 to 0 eV": 0.87, "0 to 0.3 eV": 0.89, "0 to 1.5 eV": 1.17}, "shares_at_the_fermi_level_percent": {"Zr 4d": 72, "Rh 4d": 10, "the rest": 18}, "states_at_the_fermi_level_per_eV_per_atom_of_its_element": {"Zr 4d": 0.97, "Rh 4d": 0.23}}, "ground_state": {"method": "r²SCAN", "program": "our DFT code", "energy_above_hull_meV_per_atom": 19, "magnetic_order": "none"}, "notes_on_the_results": {"notes": ["Within 1.5 eV of the Fermi level the density of states, per eV and atom and averaged over about 0.1 eV, is highest (1.50) at +0.55 eV. Within 1.5 eV of the Fermi level it is lowest (0.66) at −0.90 eV."]}, "run_times": {"this_property": ["Our DFT code, r²SCAN single point with density of states (16 atoms, 175 k-points, 1,200-point k-mesh for the density of states): 31 s on 16 vCPUs (AMD EPYC)."]}}